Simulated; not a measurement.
{"material": "amorphous Al₂SiO₅", "defect": "electrons trapped by the film itself, singly and as a closed-shell pair", "method": "These results are calculated by density functional theory, in the hybrid HSE06 unless a key names another functional. The film is modelled by 6 periodic cells, with no surface, which were chosen from 8 for a low energy, a wide gap and few dangling bonds. First the learned potential PET-MAD-S 1.6 quenched them from the melt at about 70 K/ps, with springs to keep hot anions from pairing. r²SCAN then aged each by keeping whichever of over 100 local disturbances lowered it, and r²SCAN+rVV10 relaxed it to zero stress. Plain r²SCAN then relaxed its atoms once more. Each site is one cell, with the deepest trap that was found in it at each charge. A pair can lie elsewhere than a single carrier, or switch several bonds, so U needn't be one trap's. Our plane-wave PAW DFT code relaxed each charge at fixed volume and spin, first in r²SCAN (500 eV) from distorted starts and from the neighbouring charges' structures, and then in HSE06 (450 eV) from the best of those, at the k-point (¼, ¼, ¼), with Γ too for the band edges. Spin–orbit coupling and zero-point motion are left out. Charged cells have Kumagai and Oba's correction, and vertical levels that of Gake et al., both in our own code, with the film's dielectric constants from perturbation theory in r²SCAN, at Γ in one to three of its cells.", "known_error": "In our tests, mostly on vacancies, H and main-group guests in oxides and nitrides, a site's thermodynamic level in HSE06 moved by 0.05 eV in VASP at the same structures (root mean square), by 0.2 in a cell four times as large, and by 0.2 with 60% more starts, which moved a mean of six sites by 0.1. Most hardly moved, and a few by 1 eV or more. Those starts moved HSE06's vertical levels by 0.4 eV, and formation energies in both HSE06 and r²SCAN by 0.2, apart from two sites in Si₃N₄. Where we compared them, HSE06's gaps of such cells lay from about 1.5 eV under measured ones (SiO₂ and AlN) to about 1 over (Nb₂O₅), so whether a level near an edge is in a real film's gap isn't settled.", "check_against_measurements": "In HSE06, eleven vertical levels in amorphous oxides were 0.9 eV from measured absorption, photoemission and detrapping energies (root mean square), which misses our bar of 0.6, though an absorption also has the attraction that these leave out. The error in a change was 1.2 eV, against 2.1 for predicting none. HSE06's thermodynamic levels in two silicate glasses failed against redox potentials in melts: under 80% of pairs were in order, and changes were worse than predicting none. A melt compensates each charge and these cells don't, and the errors follow the defect's charge, by about 1 eV for each unit.", "warnings": ["Some of these results are doubtful; see the notes after them."], "definitions": "A level is the Fermi level at which two relaxed charges are equal in energy, whatever barrier lies between them. A vertical level keeps the atoms of its first charge, and has no attraction between electron and hole. Each method's edges are its own highest filled and lowest empty levels of the same cell with nothing added. They can be tail states, and they and the film's own traps can lie on the miscoordinated atoms that a fast quench leaves. U is the level at which a charge gains an electron less that at which it loses one. A carrier counts as spread if under about half of it lies in a sphere of 15 atoms' volume. So small a cell can't hold a shallow, hydrogen-like state. A state with no unpaired electron is spin-restricted. Each method has its own state of each charge, which is the lowest that it found, except that one with a spread carrier has to be 0.7 eV lower to count. Charges that weren't tried can be lower, as the film itself can trap further carriers. A bond is any contact within 0.45 Å of the covalent radii's sum that no third atom bridges at over 80°. An atom's spin or share is that in its Voronoi cell.", "charges_tried": ["0", "−1", "−2"], "site": "2 of 6", "the_host_cells_atoms_by_number_of_bonds_in_r2scan": {"Al": {"4": 16, "5": 11, "6": 1}, "O": {"2": 30, "3": 38, "4": 2}, "Si": {"4": 13, "5": 1}}, "structure_before_relaxing_made_from_the_r2scan_host": {"lattice_angstrom": [[11.079, -0.088, 0.298], [-0.092, 10.997, 0.283], [0.301, 0.283, 11.0]], "positions_angstrom": {"Al1": [8.32, 9.48, 2.45], "Al2": [10.05, 2.22, 4.57], "Al3": [3.9, 4.94, 5.6], "Al4": [10.62, 6.99, 7.63], "Al5": [1.14, 9.15, 8.44], "Al6": [11.02, 3.93, 8.86], "Al7": [6.73, 7.76, 1.26], "Al8": [3.5, 9.99, 9.4], "Al9": [7.45, 3.25, 11.13], "Al10": [9.58, 10.1, 8.43], "Al11": [2.56, 9.08, 6.22], "Al12": [9.04, 7.84, 9.87], "Al13": [9.25, 2.22, 7.67], "Al14": [9.83, 6.77, 1.88], "Al15": [8.51, 3.86, 2.86], "Al16": [9.54, 1.32, 1.43], "Al17": [9.08, 5.54, 4.96], "Al18": [2.67, 10.23, 3.21], "Al19": [0.98, 4.23, 3.86], "Al20": [1.66, 1.98, 1.41], "Al21": [7.14, 1.62, 5.82], "Al22": [6.53, 9.28, 9.59], "Al23": [8.64, 0.31, 10.36], "Al24": [6.57, 4.61, 5.22], "Al25": [4.54, 7.04, 9.1], "Al26": [0.09, 7.11, 4.33], "Al27": [6.05, 2.32, 2.96], "Al28": [8.04, 5.15, 8.1], "O29": [1.95, 9.27, 10.18], "O30": [0.46, 5.68, 8.0], "O31": [9.19, 2.15, 3.0], "O32": [6.58, 2.79, 4.61], "O33": [3.12, 4.11, 4.31], "O34": [7.68, 5.02, 3.88], "O35": [10.85, 0.31, 4.79], "O36": [7.87, 5.13, 6.3], "O37": [8.77, 2.04, 11.02], "O38": [8.8, 9.84, 4.04], "O39": [9.01, 0.75, 8.56], "O40": [4.33, 9.93, 3.52], "O41": [2.69, 5.3, 6.7], "O42": [7.09, 3.27, 1.89], "O43": [9.29, 3.86, 8.23], "O44": [2.78, 7.23, 0.8], "O45": [4.39, 2.6, 2.6], "O46": [6.68, 2.18, 7.42], "O47": [2.12, 1.47, 8.75], "O48": [9.19, 9.67, 6.52], "O49": [2.08, 0.93, 2.95], "O50": [10.76, 4.17, 10.54], "O51": [5.41, 6.93, 7.6], "O52": [6.47, 0.67, 2.85], "O53": [2.1, 10.29, 4.94], "O54": [2.97, 2.56, 10.99], "O55": [4.42, 0.45, 9.49], "O56": [5.19, 3.97, 6.36], "O57": [4.92, 6.14, 10.51], "O58": [1.19, 8.13, 6.9], "O59": [0.13, 1.49, 0.96], "O60": [1.9, 1.23, 6.1], "O61": [2.02, 9.55, 1.78], "O62": [4.74, 0.02, 0.97], "O63": [0.26, 10.78, 8.01], "O64": [2.81, 6.72, 8.91], "O65": [0.75, 2.51, 4.41], "O66": [9.88, 6.75, 10.98], "O67": [11.14, 8.75, 4.73], "O68": [10.19, 6.49, 6.04], "O69": [4.82, 8.81, 9.49], "O70": [8.16, 4.76, 10.61], "O71": [8.91, 10.67, 1.36], "O72": [9.78, 6.63, 3.64], "O73": [10.52, 8.4, 8.78], "O74": [4.28, 3.05, 8.61], "O75": [5.27, 7.12, 1.75], "O76": [6.09, 2.35, 10.58], "O77": [10.08, 4.07, 4.4], "O78": [3.99, 8.23, 5.79], "O79": [9.46, 4.86, 1.74], "O80": [6.57, 9.38, 2.09], "O81": [3.86, 5.07, 1.9], "O82": [1.8, 3.55, 2.3], "O83": [0.22, 7.73, 1.23], "O84": [6.73, 8.28, 5.76], "O85": [7.4, 9.39, 8.09], "O86": [1.94, 4.03, 8.9], "O87": [8.38, 7.82, 1.85], "O88": [5.28, 6.05, 5.12], "O89": [7.28, 7.98, 10.51], "O90": [6.83, 10.92, 5.97], "O91": [6.76, 10.86, 10.44], "O92": [8.91, 6.65, 8.48], "O93": [9.09, 9.67, 10.1], "O94": [6.51, 4.49, 8.61], "O95": [1.26, 5.91, 4.01], "O96": [2.74, 9.84, 7.84], "O97": [8.93, 1.95, 5.95], "O98": [11.11, 2.34, 7.89], "Si99": [5.34, 7.43, 6.08], "Si100": [1.15, 1.21, 7.51], "Si101": [1.43, 0.9, 4.54], "Si102": [9.64, 5.13, 11.1], "Si103": [5.55, 0.85, 10.54], "Si104": [7.43, 9.55, 6.48], "Si105": [10.03, 9.82, 5.03], "Si106": [1.62, 8.35, 0.8], "Si107": [2.1, 5.53, 8.14], "Si108": [5.66, 3.39, 7.85], "Si109": [2.92, 2.74, 9.41], "Si110": [3.39, 3.83, 2.73], "Si111": [5.46, 10.49, 2.56], "Si112": [4.12, 6.33, 0.95]}}, "gap_in_hse06_ev": 5.74, "gap_in_r2scan_ev": 4.62, "levels": [{"charges": "0/−1", "above_valence_edge_in_hse06_ev": 5.95, "below_conduction_edge_in_hse06_ev": -0.2, "above_valence_edge_in_r2scan_ev": 5.06, "notes_on_hse06": ["Here it lies above the conduction edge, so charge −1 is at best metastable."]}, {"charges": "−1/−2", "above_valence_edge_in_hse06_ev": 4.7, "below_conduction_edge_in_hse06_ev": 1.04, "above_valence_edge_in_r2scan_ev": 3.86}, {"charges": "0/−2", "above_valence_edge_in_hse06_ev": 5.33, "below_conduction_edge_in_hse06_ev": 0.42, "above_valence_edge_in_r2scan_ev": 4.46}], "vertical_levels": [{"from_charge": "−1", "to_charge": "0", "above_valence_edge_in_hse06_ev": 3.89, "below_conduction_edge_in_hse06_ev": 1.85}, {"from_charge": "−2", "to_charge": "−1", "above_valence_edge_in_hse06_ev": 2.17, "below_conduction_edge_in_hse06_ev": 3.57}], "u_by_charge_in_hse06_ev": {"−1": -1.25}, "states_in_hse06": [{"charge": "0", "unpaired_electrons": 0, "lowest_of_the_charges_tried_at_fermi_levels": "below 5.33 eV", "unpaired_electrons_tried_in_either_method": [0], "starts": {"HSE06": 1, "r²SCAN": 3}, "largest_force_ev_per_angstrom": 0.041}, {"charge": "−1", "unpaired_electrons": 1, "carriers": "bound", "correction_included_in_hse06_ev": 0.26, "atoms_with_most_spin": [{"atom": "Al24", "spin": 0.27, "bonds": "O at 1.79, O at 1.85, O at 1.93, O at 1.95, O at 1.97 Å"}, {"atom": "Al3", "spin": 0.14, "bonds": "O at 1.70, O at 1.76, O at 1.79, O at 1.84 Å"}], "other_minima": [{"uncorrected_energy_over_this_in_hse06_ev": 0.32, "unpaired_electrons": 1}, {"uncorrected_energy_over_this_in_hse06_ev": 0.36, "unpaired_electrons": 1, "carriers": "some spread over the cell"}], "unpaired_electrons_tried_in_either_method": [1], "starts": {"HSE06": 6, "r²SCAN": 12}, "largest_force_ev_per_angstrom": 0.04, "relaxed_positions_of_atoms_that_moved_over_0.15_angstrom": {"Al3": [3.99, 4.87, 5.47], "Al24": [6.5, 4.6, 5.04], "O32": [6.76, 2.73, 4.61], "O33": [2.93, 4.05, 4.34], "O41": [2.84, 5.33, 6.65], "O51": [5.49, 7.03, 7.7], "O78": [4.04, 8.35, 5.9]}}, {"charge": "−2", "unpaired_electrons": 0, "carriers": "bound", "lowest_of_the_charges_tried_at_fermi_levels": "above 5.33 eV", "correction_included_in_hse06_ev": 1.07, "shortest_new_or_shortened_unbridged_contacts_between_the_films_cations": ["Al24–Si110 at 2.67 Å"], "trapped_pairs": [{"what": "a pair of electrons", "mainly_on": [{"atom": "Si110", "share": 0.36, "bonds": "O at 1.62, O at 1.64, O at 1.71, Al at 2.67 Å"}, {"atom": "Al24", "share": 0.14, "bonds": "O at 1.78, O at 1.91, O at 2.00, O at 2.00, O at 2.00, Si at 2.67 Å"}, {"atom": "O45", "share": 0.1, "bonds": "Si at 1.62, Al at 1.72 Å"}]}], "unpaired_electrons_tried_in_either_method": [0], "starts": {"HSE06": 1, "r²SCAN": 27}, "largest_force_ev_per_angstrom": 0.03, "relaxed_positions_of_atoms_that_moved_over_0.15_angstrom": {"Al17": [8.93, 5.59, 4.87], "Al19": [1.39, 4.2, 3.66], "Al20": [1.57, 2.18, 1.33], "Al24": [6.38, 4.64, 4.85], "Al27": [6.25, 2.18, 3.0], "Al28": [8.01, 5.2, 7.88], "O31": [9.33, 2.08, 2.93], "O32": [6.86, 2.72, 4.56], "O34": [7.59, 5.18, 3.67], "O36": [7.69, 5.2, 6.13], "O42": [7.21, 3.15, 1.9], "O45": [4.59, 2.5, 2.71], "O51": [5.42, 7.07, 7.72], "O52": [6.58, 0.5, 2.84], "O59": [0.23, 1.29, 0.76], "O75": [5.31, 6.9, 1.75], "O77": [9.68, 4.03, 4.41], "O78": [4.03, 8.43, 5.91], "O81": [3.77, 4.89, 1.92], "O82": [1.25, 3.67, 2.06], "O88": [5.18, 6.2, 5.24], "O97": [9.04, 1.85, 5.99], "Si110": [4.39, 4.04, 3.17], "Si112": [4.09, 6.18, 1.02]}}], "notes_on_the_results": {"warnings": ["HSE06 often shares a hole between two O in silica, as at five of our six sites of Al there, where spin resonance finds it on one."]}}